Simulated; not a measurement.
{"material": "amorphous Ta₆₆Zr₂₂Si₁₂ oxide", "family": "amorphous high-κ oxides", "design": {"base": "Ta", "second": "Si", "second_percent": 12, "third": "Zr", "third_percent": 22, "fourth": null, "fourth_percent": 0, "nitrogen": 0}, "nominal_atomic_percent": {"O": 69.97, "Si": 3.6, "Ta": 19.82, "Zr": 6.61}, "method": "The learned potential PET-MAD-S 1.6 cooled 6 melts of about 101 atoms (starting temperature 4100 to 4500 K) at 90 to 99 K/ps, with its pressure corrected to DFT's, to 45% of their starting temperature, and then to 300 K in a few ps. r²SCAN+rVV10 then relaxed each glass's atoms and volume at 0 K. Springs kept the hot anions from pairing. So fast a quench leaves more disorder than a real glass has, and the composition may really crystallise or unmix. VASP then calculated the cells in r²SCAN+rVV10 at one k-point, without spin. A cell counts as relaxed if no force is over 0.15 eV/Å. A learned potential proposes how the ions follow a strain or a field, and directions in which it slides are pinned. That can leave one cell's modulus a fifth too high. The moduli are Voigt's averages, an upper bound. Neighbours are counted within 1.32 times the cation's usual distance to its three nearest anions, and their means are over the cations. The mean bond length averages each kind of bond's median. The formation energy is from the elements' crystals and molecules, whose runs had their own cutoff and k-meshes, with no correction. The electrons' responses are plain r²SCAN's. The spectrum is of independent electrons on a finer mesh, with the empty bands raised by HSE06's shift. Tauc's line is fitted where α is 30,000 to 200,000 per cm, and no gap is given where it ends well below the cells' lowest transitions. The index is at 633 nm, from ε∞ in a finite field, with that spectrum's dispersion.", "check_against_measurements": {"summary": "Against measurements on dense films and bulk glasses of oxides and oxynitrides, this method's mean error, and its root-mean-square error in a change, were: density 1% low and 5% (45 cases); Young's modulus 18% low and 21% (29 cases); index 1% high and 3% (34 cases); dielectric constant κ 3% low and 37% (76 cases); Tauc gap 13% low and 23% (31 cases, and 1 with no value). Over amorphous materials of all sorts, they were 1% high and 2% for 50 bond lengths, and 1% high and 13% for 53 coordination numbers. No formation energy or thermal conductivity was compared.", "properties": {"density": {"bar": "met", "least_change_taken_as_resolved": "12%"}, "Young's modulus": {"bar": "missed, with an error in a change of 21% (23% among films), against a bar of 11% and 64% for predicting no change", "least_change_taken_as_resolved": "26%"}, "refractive index": {"bar": "missed, with an error in a change of 4.1% among films, against a bar of 3.5% and 19% for predicting no change", "least_change_taken_as_resolved": "7%"}, "dielectric constant κ": {"bar": "missed, with an error in a change of 37% (45% among films), against a bar of 15% and 90% for predicting no change", "least_change_taken_as_resolved": "57%"}, "Tauc gap": {"bar": "missed, with an error in a change of 23%, against a bar of 9% and 39% for predicting no change", "least_change_taken_as_resolved": "26%"}, "mean bond length": {"bar": "missed, with an error in a change of 2.7% among films, against a bar of 2% and 22% for predicting no change", "least_change_taken_as_resolved": "4%"}, "mean coordination number": {"bar": "missed, with an error in a change of 13% (15% among films), against a bar of 10% and 69% for predicting no change", "least_change_taken_as_resolved": "17%"}}}, "density_g_per_cm3": {"mean": 6.507, "standard_error": 0.095, "cells": 6}, "youngs_modulus_gpa": {"mean": 87.156, "standard_error": 3.229, "cells": 6}, "refractive_index": {"mean": 2.033, "standard_error": 0.013, "cells": 4}, "static_dielectric_constant": {"mean": 16.745, "standard_error": 0.706, "cells": 4}, "tauc_gap_ev": {"mean": 4.871, "standard_error": 0.038, "cells": 4}, "mean_coordination": {"mean": 5.549, "standard_error": 0.058, "cells": 6}, "mean_bond_length_angstrom": {"mean": 1.965, "standard_error": 0.004, "cells": 6}, "formation_energy_ev_per_atom": {"mean": -3.13, "standard_error": 0.005, "cells": 6}, "reuss_lower_bound_on_youngs_modulus_gpa": 62.566, "neighbours": {"O": {"Si": {"number": 0.208, "median_distance_angstrom": 1.622}, "Ta": {"number": 1.597, "median_distance_angstrom": 1.955}, "Zr": {"number": 0.578, "median_distance_angstrom": 2.114}}, "Si": {"O": {"number": 4.0, "median_distance_angstrom": 1.622}}, "Ta": {"O": {"number": 5.642, "median_distance_angstrom": 1.955}}, "Zr": {"O": {"number": 6.125, "median_distance_angstrom": 2.114}}}, "spectrum": {"note": "Near and below the gap it includes the defect states that so fast a quench leaves.", "photon_energy_ev": [3.9, 4.4, 4.9, 5.4, 5.9, 6.4, 6.9, 7.4, 7.9], "epsilon_2": [0.0, 0.0, 0.069, 0.704, 2.589, 4.393, 5.139, 5.12, 4.677]}, "notes_on_the_results": {"remarks": ["HSE06's highest filled and lowest empty levels at Γ, which may be a defect's, lie 4.84, 4.69, 4.83, 4.79 eV apart in the cells. It puts the six levels on each side of the gap 1.08 eV further apart, on average, than r²SCAN does.", "Tauc's line is fitted to the cells' mean r²SCAN spectrum of independent electrons, raised by that much, where α is 30,000 to 200,000 cm⁻¹. α first reaches 10,000 cm⁻¹ at 5.00 eV and 100,000 cm⁻¹ at 5.50 eV.", "The cells' own indices are 2.025, 2.043, 2.063, 2.000, and those cells' mean density is 6.481 g/cm³."]}, "run_times": ["melt and quench on the learned potential PET-MAD-S 1.6 (with VASP's single points, to correct its pressure), 6 runs (100 to 103 atoms): 4,906 to 6,166 s each on 4 vCPUs (AMD EPYC, Intel Xeon).", "r²SCAN+rVV10 relaxation in VASP, 6 runs (100 to 103 atoms): 576 to 783 s each on 16 vCPUs (AMD EPYC, Intel Xeon).", "r²SCAN response to a field in VASP, 4 runs (100 to 103 atoms): 1,508 to 3,324 s each on 16 vCPUs (AMD EPYC, Intel Xeon).", "r²SCAN+rVV10 force constants in VASP, 4 runs (100 to 103 atoms): 516 to 1,100 s each on 16 vCPUs (AMD EPYC, Intel Xeon).", "r²SCAN+rVV10 elastic constants in VASP, 6 runs (100 to 103 atoms): 963 to 1,800 s each on 16 vCPUs (AMD EPYC, Intel Xeon).", "HSE06 levels in VASP, 4 runs (100 to 103 atoms): 225 to 306 s each on 16 vCPUs (AMD EPYC).", "r²SCAN optical spectrum in VASP, 4 runs (100 to 103 atoms): 432 to 787 s each on 16 vCPUs (AMD EPYC, Intel Xeon)."]}